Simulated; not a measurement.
{"material": "amorphous Si₇₆Al₁₆Sr₈ oxide", "family": "silicate glasses and oxynitrides", "design": {"base": "Si", "second": "Sr", "second_percent": 8, "third": "Al", "third_percent": 16, "fourth": null, "fourth_percent": 0, "nitrogen": 0}, "nominal_atomic_percent": {"Al": 5.63, "O": 64.79, "Si": 26.76, "Sr": 2.82}, "method": "One cell of this glass, which learned potentials quenched from the melt and DFT then relaxed. One cell's values scatter about the glass's. Springs kept the hot anions from pairing. So fast a quench leaves more disorder than a real glass has, and the composition may really crystallise or unmix. VASP then calculated the cells in r²SCAN+rVV10 at one k-point, without spin. A cell counts as relaxed if no force is over 0.15 eV/Å. A learned potential proposes how the ions follow a strain or a field, and directions in which it slides are pinned. That can leave one cell's modulus a fifth too high. The moduli are Voigt's averages, an upper bound. Neighbours are counted within 1.32 times the cation's usual distance to its three nearest anions, and their means are over the cations. The mean bond length averages each kind of bond's median. The formation energy is from the elements' crystals and molecules, whose runs had their own cutoff and k-meshes, with no correction. The electrons' responses are plain r²SCAN's. The spectrum is of independent electrons on a finer mesh, with the empty bands raised by HSE06's shift. Tauc's line is fitted where α is 30,000 to 200,000 per cm, and no gap is given where it ends well below the cells' lowest transitions. The index is at 633 nm, from ε∞ in a finite field, with that spectrum's dispersion.", "check_against_measurements": {"summary": "Against measurements on dense films and bulk glasses of oxides and oxynitrides, this method's mean error, and its root-mean-square error in a change, were: density 1% low and 5% (45 cases); Young's modulus 18% low and 21% (29 cases); index 1% high and 3% (34 cases); dielectric constant κ 3% low and 37% (76 cases); Tauc gap 13% low and 23% (31 cases, and 1 with no value). Over amorphous materials of all sorts, they were 1% high and 2% for 50 bond lengths, and 1% high and 13% for 53 coordination numbers. No formation energy or thermal conductivity was compared.", "properties": {"density": {"bar": "met", "least_change_taken_as_resolved": "12%"}, "Young's modulus": {"bar": "missed, with an error in a change of 21% (23% among films), against a bar of 11% and 64% for predicting no change", "least_change_taken_as_resolved": "26%"}, "refractive index": {"bar": "missed, with an error in a change of 4.1% among films, against a bar of 3.5% and 19% for predicting no change", "least_change_taken_as_resolved": "7%"}, "dielectric constant κ": {"bar": "missed, with an error in a change of 37% (45% among films), against a bar of 15% and 90% for predicting no change", "least_change_taken_as_resolved": "57%"}, "Tauc gap": {"bar": "missed, with an error in a change of 23%, against a bar of 9% and 39% for predicting no change", "least_change_taken_as_resolved": "26%"}, "mean bond length": {"bar": "missed, with an error in a change of 2.7% among films, against a bar of 2% and 22% for predicting no change", "least_change_taken_as_resolved": "4%"}, "mean coordination number": {"bar": "missed, with an error in a change of 13% (15% among films), against a bar of 10% and 69% for predicting no change", "least_change_taken_as_resolved": "17%"}}}, "atoms_in_the_cell": {"Al": 4, "O": 63, "Si": 27, "Sr": 3}, "density_g_per_cm3": 2.435, "mean_coordination": 4.176, "mean_bond_length_angstrom": 1.762, "formation_energy_ev_per_atom": -3.001, "failures": ["It gave no elastic constants. They came out unstable, which this method's noise can cause."], "structure_from_the_learned_potential": {"cubic_cell_side_angstrom": 11.363, "positions_angstrom": {"Al": [[4.316, 5.005, 6.467], [9.024, 4.705, 4.154], [3.864, 4.163, 3.739], [6.428, 7.694, 7.22]], "O": [[5.516, 3.742, 6.256], [0.89, 7.274, 2.19], [3.373, 2.529, 4.036], [7.555, 4.321, 7.8], [8.87, 4.881, 0.209], [11.27, 4.152, 10.465], [9.986, 10.061, 6.348], [3.401, 11.205, 7.993], [2.588, 4.725, 2.603], [2.746, 0.559, 5.696], [9.647, 5.706, 9.151], [7.98, 5.093, 2.864], [7.813, 9.94, 10.546], [10.252, 10.84, 10.571], [1.026, 11.342, 0.921], [6.711, 4.665, 10.209], [6.729, 8.954, 6.139], [9.681, 8.531, 9.278], [9.893, 1.402, 6.482], [3.63, 0.139, 1.569], [2.176, 7.364, 7.014], [6.383, 9.993, 3.878], [6.554, 6.078, 1.115], [3.623, 9.632, 10.073], [8.836, 11.051, 8.4], [1.171, 5.991, 9.04], [10.007, 3.149, 4.37], [7.91, 7.055, 10.496], [5.749, 10.817, 0.179], [3.238, 5.023, 5.156], [3.373, 7.088, 1.862], [11.084, 6.603, 11.209], [10.155, 6.191, 4.047], [2.294, 9.501, 2.462], [2.277, 7.667, 4.359], [8.354, 8.261, 3.845], [10.809, 0.224, 4.456], [3.63, 0.82, 10.418], [4.369, 4.838, 0.599], [6.133, 7.224, 3.324], [5.411, 4.715, 3.278], [7.1, 9.04, 1.594], [5.569, 8.268, 10.919], [5.267, 11.239, 6.008], [1.05, 9.583, 5.765], [10.783, 8.877, 4.014], [5.808, 6.115, 6.619], [5.446, 1.94, 0.552], [7.979, 4.924, 5.463], [1.372, 10.844, 9.748], [3.418, 5.142, 7.957], [7.961, 7.217, 7.831], [3.547, 9.369, 6.033], [3.388, 7.175, 9.546], [0.89, 2.299, 5.097], [0.408, 8.989, 0.203], [5.312, 8.403, 8.33], [6.456, 2.264, 9.248], [1.969, 5.427, 0.161], [8.881, 3.159, 9.709], [7.774, 0.002, 5.867], [1.761, 0.589, 3.305], [9.848, 7.802, 1.818]], "Si": [[6.789, 4.72, 6.447], [10.663, 1.794, 5.062], [7.354, 3.548, 9.152], [6.504, 5.718, 2.708], [9.706, 4.479, 10.233], [8.817, 7.117, 9.14], [3.756, 10.935, 6.434], [2.984, 10.977, 9.514], [6.556, 9.394, 0.134], [3.158, 5.516, 1.291], [0.755, 5.558, 10.537], [9.794, 7.693, 3.462], [4.613, 0.617, 0.401], [7.467, 5.69, 11.266], [9.094, 11.342, 6.79], [6.931, 8.621, 3.172], [11.226, 7.697, 0.998], [6.533, 10.366, 5.48], [2.56, 6.456, 8.351], [4.509, 8.335, 9.684], [9.171, 10.017, 9.629], [0.43, 10.507, 11.031], [2.263, 1.53, 4.521], [2.236, 8.472, 5.799], [11.003, 10.061, 5.093], [2.169, 11.064, 2.057], [2.292, 7.916, 2.728]], "Sr": [[4.41, 3.451, 10.196], [7.573, 1.205, 11.023], [0.989, 4.993, 4.379]]}}, "structure_relaxed_by_dft": {"cubic_cell_side_angstrom": 11.338, "positions_angstrom": {"Al": [[4.306, 4.993, 6.443], [9.007, 4.706, 4.152], [3.852, 4.153, 3.73], [6.402, 7.686, 7.209]], "O": [[5.505, 3.739, 6.184], [0.887, 7.237, 2.18], [3.365, 2.525, 4.035], [7.527, 4.234, 7.758], [8.869, 4.871, 0.194], [11.255, 4.124, 10.425], [9.964, 10.029, 6.341], [3.402, 11.155, 7.979], [2.604, 4.717, 2.572], [2.721, 0.561, 5.698], [9.638, 5.689, 9.107], [7.952, 5.019, 2.85], [7.786, 9.922, 10.536], [10.217, 10.816, 10.561], [0.994, 11.321, 0.928], [6.714, 4.658, 10.165], [6.71, 8.955, 6.139], [9.668, 8.519, 9.253], [9.895, 1.394, 6.502], [3.604, 0.132, 1.57], [2.203, 7.347, 7.001], [6.358, 9.981, 3.873], [6.567, 6.087, 1.116], [3.593, 9.603, 10.076], [8.796, 11.025, 8.382], [1.163, 5.959, 8.991], [9.95, 3.135, 4.378], [7.909, 7.046, 10.47], [5.735, 10.809, 0.191], [3.219, 5.02, 5.139], [3.375, 7.088, 1.832], [11.073, 6.568, 11.175], [10.132, 6.18, 4.004], [2.262, 9.483, 2.471], [2.274, 7.632, 4.343], [8.343, 8.26, 3.841], [10.774, 0.227, 4.452], [3.62, 0.824, 10.396], [4.408, 4.87, 0.557], [6.125, 7.194, 3.341], [5.389, 4.696, 3.252], [7.078, 9.019, 1.603], [5.549, 8.247, 10.909], [5.26, 11.247, 6.001], [1.051, 9.544, 5.763], [10.771, 8.868, 3.988], [5.783, 6.102, 6.627], [5.408, 1.959, 0.597], [7.969, 5.002, 5.456], [1.36, 10.832, 9.72], [3.43, 5.115, 7.946], [7.93, 7.196, 7.813], [3.56, 9.354, 5.981], [3.368, 7.147, 9.548], [0.88, 2.311, 5.093], [0.43, 8.958, 0.182], [5.275, 8.382, 8.315], [6.438, 2.219, 9.291], [1.995, 5.386, 0.131], [8.872, 3.131, 9.678], [7.77, 0.02, 5.837], [1.736, 0.601, 3.304], [9.823, 7.803, 1.791]], "Si": [[6.777, 4.715, 6.424], [10.633, 1.795, 5.071], [7.337, 3.5, 9.135], [6.493, 5.694, 2.698], [9.694, 4.457, 10.187], [8.808, 7.106, 9.109], [3.752, 10.915, 6.417], [2.974, 10.952, 9.499], [6.533, 9.38, 0.146], [3.183, 5.512, 1.262], [0.768, 5.526, 10.498], [9.776, 7.689, 3.436], [4.59, 0.627, 0.414], [7.461, 5.679, 11.232], [9.076, 11.317, 6.784], [6.911, 8.602, 3.177], [11.206, 7.674, 0.98], [6.518, 10.365, 5.471], [2.566, 6.429, 8.334], [4.485, 8.313, 9.68], [9.135, 10.001, 9.614], [0.421, 10.484, 11.002], [2.247, 1.533, 4.52], [2.248, 8.447, 5.778], [10.982, 10.034, 5.087], [2.142, 11.043, 2.06], [2.287, 7.896, 2.711]], "Sr": [[4.388, 3.434, 10.168], [7.557, 1.24, 11.142], [0.984, 5.022, 4.342]]}}, "run_times": ["melt and quench on the learned potential PET-MAD-S 1.6 (with VASP's single points, to correct its pressure), 6 runs (97 to 102 atoms): 6,023 to 7,914 s each on 4 vCPUs (AMD EPYC).", "r²SCAN+rVV10 relaxation in VASP, 6 runs (97 to 102 atoms): 330 to 1,277 s each on 16 vCPUs (AMD EPYC).", "r²SCAN response to a field in VASP, 4 runs (100 to 102 atoms): 683 to 3,216 s each on 16 vCPUs (AMD EPYC, Intel Xeon).", "r²SCAN+rVV10 force constants in VASP, 4 runs (100 to 102 atoms): 609 to 1,008 s each on 16 vCPUs (AMD EPYC).", "r²SCAN+rVV10 elastic constants in VASP, 5 runs (100 to 102 atoms): 735 to 2,408 s each on 16 vCPUs (AMD EPYC, Intel Xeon).", "HSE06 levels in VASP, 4 runs (100 to 102 atoms): 169 to 214 s each on 16 vCPUs (AMD EPYC).", "r²SCAN optical spectrum in VASP, 4 runs (100 to 102 atoms): 402 to 1,119 s each on 16 vCPUs (AMD EPYC).", "r²SCAN response to a field in VASP (again, by damped steps, as the Born charges had missed their sum rule), 2 runs (102 atoms): 1,394 to 2,689 s each on 16 vCPUs (AMD EPYC, Intel Xeon).", "r²SCAN+rVV10 elastic constants in VASP, with no result: 1,082 s on 16 vCPUs (AMD EPYC)."]}